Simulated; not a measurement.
{"formula": "Sr2Sb2S5", "space_group": "P2_1/c", "property": "refractive index and optical absorption", "method": {"name": "r²SCAN+rVV10 by independent particles, moved to HSE06's gap, without excitons, local fields, phonons or spin–orbit coupling", "program": "dft", "known_error": "In our tests on 54 crystals with direct gaps over 1.2 eV, it missed the refractive index measured below the gap by 3% on average, while Abbe numbers were about a quarter too high, and absorption near the edge was often only half the measured."}, "notes": ["Local fields, which are strong in a molecule or a molecular ion, would lower the index most along its bonds, and can halve the birefringence. If p, d or f levels of Sb form a band edge, spin–orbit coupling mixes them, which can brighten a weak or forbidden transition, though not one that parity forbids, and can shrink the spread between polarisations.", "The onsets share the error of HSE06's gap. In our tests on 150 semiconductors to which it gave 1 to 4 eV, HSE06 missed the measured gap by 0.3 eV on average, and was up to about 1 eV too narrow in ionic ones.", "Coordinates of k are in the reciprocal axes of the conventional cell.", "The remaining notes are on the crystal's structure and ground state.", "The gap in r²SCAN+rVV10 is typically 20 to 30% too narrow, by our tests."], "structure": {"cell": {"a": 15.493, "b": 5.901, "c": 11.742, "beta": 110.46}, "sites": [["Sr", "4e", 0.1057, 0.1983, 0.3127], ["Sr", "4e", 0.3351, 0.2208, 0.1682], ["Sb", "4e", 0.1307, 0.7478, 0.5741], ["Sb", "4e", 0.3876, 0.6497, 0.9548], ["S", "4e", 0.1011, 0.7006, 0.2652], ["S", "4e", 0.1221, 0.1668, 0.0664], ["S", "4e", 0.2991, 0.7221, 0.1581], ["S", "4e", 0.3073, 0.2089, 0.4063], ["S", "4e", 0.4998, 0.0173, 0.6479]], "relaxed_in": "r²SCAN+rVV10", "starting_structure": "a guess, made by putting other elements into another crystal's structure, and relaxing or resizing it with learned potentials"}, "values": {"refractive_index_at_long_wavelengths": 2.48, "electronic_permittivity": 6.15, "refractive_index_at_589_nm": 2.72, "refractive_index_at_589_nm_by_polarisation": {"along b": 2.62, "at 39° from a": 2.66, "at 19° from c": 2.86}, "birefringence_at_long_wavelengths": 0.168, "birefringence_at_589_nm": 0.245, "abbe_number": null, "onset_of_direct_absorption_at_1_per_μm_eV": 2.64, "onset_above_band_gap_eV": 0.02, "onset_of_direct_absorption_at_10_per_μm_eV": 2.91, "direct_absorption_at_589_nm_per_μm": 0, "efficiency_of_an_ideal_solar_cell_0.5_μm_thick_by_direct_absorption_percent": 9.5}, "ground_state": {"method": "r²SCAN+rVV10", "program": "dft", "energy_above_hull_meV_per_atom": 2, "magnetic_order": "none"}, "notes_on_the_results": {"notes": ["Every transition is moved up by 0.41 eV, which makes the least direct gap 2.63 eV, as in HSE06. That is also its band gap.", "The transition across r²SCAN+rVV10's least direct gap, at the zone-boundary point k = (0.5, 0.5, 0), is weak: its Kane energy 2|p|²/m is 0.98 eV, as a mean over polarisations. Several states lie at each end, and the Kane energy is summed over those at one end. The first transition at that point whose mean Kane energy is 1 eV or more lies 0.22 eV higher.", "Some polarisation reaches 1 per μm at 2.63 eV, and at 2.83 eV all of them do, a spread of 0.20 eV. The first polarisation lies along b and the last at 3° from a, 90° apart.", "Up to 10 eV, the mean ε₂, smoothed by 0.1 eV, has peaks of 7.2 at 4.3 eV and 6.8 at 6.5 eV.", "The mean index rises by 0.2843 from 656 to 486 nm, for an Abbe number of 6.0, which doesn't count, since the crystal absorbs at or near those wavelengths.", "Sunlight (AM1.5G) offers 4.8 mA/cm² above the band gap of 2.63 eV, of which a film 500 nm thick on a mirror, with no reflection at its front, absorbs 4.5. With only the radiative loss of a perfect absorber with that gap, a film's efficiency would be 9.5%.", "Spin–orbit coupling, which is left out, narrows the band gap by 0.06 eV, but hardly changes the least direct one."]}, "run_times": {"this_property": ["HSE06 single point with band energies (36 atoms, 9 k-points, bands at 7 k-points): 39 s on 32 vCPUs (AMD EPYC).", "r²SCAN+rVV10 single point with independent-particle optics (36 atoms, 18 k-points, 378 bands, k·p interpolation between the k-points): 82 s on 16 vCPUs (AMD EPYC).", "r²SCAN+rVV10 single point with independent-particle optics (36 atoms, 18 k-points, 1 k-point for the optics, 105 empty bands): 47 s on 16 vCPUs (AMD EPYC).", "Together these used 55 vCPU-minutes."]}}